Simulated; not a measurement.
{"formula": "PbTaSe2", "space_group": "P-6m2", "property": "sound speeds, the Debye temperature, and rough estimates of the thermal conductivity", "method": {"name": "Christoffel's equation for sound, starting from the crystal as relaxed in r²SCAN", "program": "dft", "run_in": "r²SCAN", "by_quantity": ["Debye temperature, longitudinal speed of sound, transverse speed of sound: r²SCAN, from the elastic constants"], "in_general": "The elastic constants, from strained cells in the ground state's own method, give the speeds and the Debye temperature. Cahill's model gives the conductivity of a glass, and Slack's formula a rough one for the crystal, with no scattering calculated and the anharmonicity guessed from Poisson's ratio. In our test on 51 measured crystals, with r²SCAN's elastic constants, Slack's was typically off by a factor of 2.6, either way. The ground state's own program gives the stresses. Our own scripts fit the elastic constants to them, and apply the published formulas."}, "values": {"longitudinal_sound_speed_of_a_polycrystal_in_km/s": 3.25, "shear_sound_speed_of_a_polycrystal_in_km/s": 1.61, "Debye_mean_of_the_sound_speeds_in_km/s": 1.63, "highest_sound_speed_in_any_direction_in_km/s": 4.05, "lowest_sound_speed_in_any_direction_in_km/s": 0.82, "acoustic_impedance_of_a_polycrystal_in_MRayl": 30.0, "Debye_temperature_from_the_elastic_constants_in_K": 167, "least_lattice_thermal_conductivity_at_300_K_by_Cahill's_model_in_W/(m_K)": 0.41, "lattice_thermal_conductivity_at_300_K_by_Slack's_formula_in_W/(m_K)": null}, "structure": {"cell": {"a": 3.468, "c": 9.415}, "sites": [["Pb", "1a", 0, 0, 0], ["Ta", "1d", "1/3", "2/3", 0.5], ["Se", "2g", 0, 0, 0.325]], "relaxed_in": "r²SCAN", "starting_structure": "a measured one from the Crystallography Open Database"}, "notes_on_the_results": {"notes": ["Sound, from the elastic constants by the DFT code's r²SCAN: in a polycrystal 3.25 km/s lengthwise and 1.61 in shear, from a bulk modulus of 65.5 GPa, a shear modulus of 24.0 GPa and a density of 9.25 g/cm³. Its acoustic impedance is 30.0 MRayl.", "The three waves' speeds in km/s are 3.84, 2.26 and 0.82 along a; 4.05, 0.82 and 0.82 along c. Over all directions they range from 0.82 to 4.05.", "Debye temperature: 167 K, from a mean speed of 1.63 km/s, which is over the single crystal's directions and weights the slowest waves most.", "Cahill's model gives 0.41 W/(m K) at 300 K for the conductivity that its lattice would have as a glass, which is roughly the least that it could have.", "In r²SCAN it is a metal, whose electrons carry and scatter heat, so Slack's estimate is left out."]}, "run_times": {"this_calculation": ["r²SCAN relaxation in a fixed cell for the elastic constants, 4 runs (4 atoms, 3,528 k-points): from 33 s (4 steps) to 2.8 min (5 steps) on 16 vCPUs (AMD EPYC), summing to 6.4 min."]}}